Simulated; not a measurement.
{"formula": "Ba4Bi2As", "space_group": "C2/m", "property": "orbital make-up of the electronic states", "method": {"name": "r²SCAN+rVV10, with Löwdin's projections of the states", "program": "our DFT code", "known_error": "In our tests on 61 crystals, our DFT code and VASP agreed within 0.05 eV on a centre and 1 point on a share nine times in ten, but another choice of orbitals often changes a share by 10 to 60% of itself, and typically moves a centre by 0.1 eV, or by 0.3 for an early metal's d and 0.7 for a metal's p."}, "notes": ["Our DFT code projects the states on free atoms' orbitals, made orthogonal by Löwdin's method, and our own script averages over energy, so counts and shares are approximate.", "A shell's centre is the mean energy of the middle 80% of its filled states, over all its element's atoms, and its marks are the means around their 10% and 90% points. Its count includes its share of the bonds, so a formally empty shell has one too.", "Energies are from the valence-band top, and states are counted down to −17 eV. A shell may have gaps between its marks, so its centre is a mean and needn't be a level. Weight in a distant band can pull a mark far out, and the centre too.", "The shares of the highest filled and the lowest empty state are means over any states that are degenerate with them. Those within 0.3 eV can differ, since a flatter band nearby can outweigh that state.", "The rest of the states lies in shells that aren't named, such as most elements' outer s, or in no orbital, as between the atoms. Most metals' empty p shells aren't projected on, so their neighbours' counts and shares take in part of that weight.", "The empty d shell of Ba is projected on for the shares, and not for the counts.", "The d shell of Ba is wide enough to take in part of the neighbours' states, so its weight in the filled states can be too high.", "These states are calculated without spin–orbit coupling, which would split Ba 5p and Bi 6p, and could mix or swap the make-up of the band edges.", "The remaining notes are on the crystal's structure and ground state.", "The ground state leaves out spin–orbit coupling, which may narrow or close its gap.", "Without spin–orbit coupling, the gap in r²SCAN+rVV10 of a compound of Pb, Bi or Po can be far wider than the real one, as it is in PbTe and Bi₂Te₃.", "r²SCAN+rVV10 can choose the wrong magnetic order, or give one to a crystal that really has none."], "values": {"filled_shells": {"Ba 5p": {"electrons_per_atom": 6.0, "centre_eV": -14.08, "lower_mark_eV": -14.5, "upper_mark_eV": -13.8}, "Bi 6s": {"electrons_per_atom": 1.9, "centre_eV": -10.15, "lower_mark_eV": -10.7, "upper_mark_eV": -9.8}, "Bi 6p": {"electrons_per_atom": 4.7, "centre_eV": -1.64, "lower_mark_eV": -2.6, "upper_mark_eV": -0.8}, "As 4s": {"electrons_per_atom": 1.8, "centre_eV": -9.61, "lower_mark_eV": -10.8, "upper_mark_eV": -9.6}, "As 4p": {"electrons_per_atom": 4.9, "centre_eV": -1.7, "lower_mark_eV": -2.6, "upper_mark_eV": -1.1}}, "shares_within_0.3_eV_of_the_valence_band_top_percent": {"Bi 6p": 48, "Ba 5d": 34, "As 4p": 10, "Bi 6s": 2, "As 4s": 1, "the rest": 5}, "shares_within_0.3_eV_of_the_conduction_band_bottom_percent": {"Ba 5d": 45, "Bi 6p": 40, "As 4p": 9, "Bi 6s": 1, "the rest": 5}, "shares_of_the_highest_filled_state_percent": {"Bi 6p": 47, "Ba 5d": 25, "As 4p": 18, "Bi 6s": 2, "As 4s": 1, "the rest": 7}, "shares_of_the_lowest_empty_state_percent": {"Ba 5d": 46, "Bi 6p": 41, "As 4p": 6, "Bi 6s": 1, "the rest": 5}}, "structure": {"cell": {"a": 12.903, "b": 5.101, "c": 9.687, "beta": 116.79}, "sites": [["Ba", "4i", 0.0777, 0, 0.3686], ["Ba", "4i", 0.3238, 0, 0.9311], ["Bi", "4i", 0.3542, 0, 0.3337], ["As", "2a", 0, 0, 0]], "relaxed_in": "r²SCAN+rVV10", "starting_structure": "a calculated one from the Alexandria database"}, "ground_state": {"method": "r²SCAN+rVV10", "program": "our DFT code", "energy_above_hull_meV_per_atom": 74, "magnetic_order": "antiferromagnetic"}, "notes_on_the_results": {"notes": ["The highest energy at which Ba 5p holds most of the states is −13.75 eV, and the next band begins 3.05 eV above that."]}, "run_times": {"this_property": ["Our DFT code, r²SCAN+rVV10 single point with density of states, 2 runs (14 atoms, 108 k-points, 720-point k-mesh for the density of states, spin-polarised): 2.6 to 7.5 min each on 16 vCPUs.", "Of these, the runs added for the analysis of the shells (methods run: r²SCAN+rVV10) used 2.0 vCPU-hours.", "Of these, the runs added for the analysis of the band edges (methods run: r²SCAN+rVV10) used 42 vCPU-minutes.", "A calculation may also rest on runs that weren't added for it."]}}